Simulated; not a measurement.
{"formula": "NbV2Pt", "space_group": "P4_2/mmc", "property": "electric field gradients and quadrupole couplings", "method": {"name": "r²SCAN", "program": "dft", "known_error": "These runs use the DFT code's usual PAW data, as the ground state did."}, "notes": ["The gradients are for atoms at rest. Vzz is the tensor's principal value of largest size. A coupling is the size of eQVzz/h, for the isotope's tabulated quadrupole moment Q (Stone, IAEA, INDC(NDS)-0833, 2021).", "Spin–orbit coupling is left out, which can move the gradients at and beside Pt. In our tests it moved some heavy elements' by next to nothing, and Bi's in Bi₂Se₃ by over half.", "We haven't compared a gradient at Pt with measurement, so the known error doesn't cover it.", "The gradients are those of the magnetic state, whose order, uneven filling of the orbitals or slight distortion can give a site a gradient or an asymmetry that the structure's symmetry forbids. Where it makes a site's atoms differ, the largest is given. An NQR line leaves out the hyperfine field of that order, which would split it.", "The remaining notes are on the crystal's structure and ground state.", "r²SCAN can give a metal moments that are too large, or that the real one lacks, and can choose the wrong order."], "caution": "Some of these results are doubtful; see the notes after them.", "values": {"sites": {"Nb": {"Vzz_1e21_V_per_m2": 11.7, "asymmetry": 0.01, "isotope": "93Nb", "quadrupole_coupling_size_MHz": 90.8, "highest_NQR_line_MHz": 15.1}, "V": {"Vzz_1e21_V_per_m2": 1.29, "asymmetry": 0.54, "isotope": "51V", "quadrupole_coupling_size_MHz": 1.62, "highest_NQR_line_MHz": 0.337}, "Pt": {"Vzz_1e21_V_per_m2": 2.16, "asymmetry": 0.88, "Vzz_axis": "at right angles to c"}}}, "structure": {"cell": {"a": 4.929, "c": 5.013}, "sites": [["Nb", "2e", 0, 0, 0.25], ["V", "4k", 0.251, 0.5, 0.5], ["Pt", "2c", 0, 0.5, 0]], "relaxed_in": "r²SCAN", "starting_structure": "a calculated one from the Open Quantum Materials Database"}, "ground_state": {"method": "r²SCAN", "program": "dft", "energy_above_hull_meV_per_atom": 45, "magnetic_order": "antiferromagnetic"}, "notes_on_the_results": {"notes": ["By Löwdin's projections in the DFT code, Pt's d orbitals hold 8.80 electrons, and dxy + dx²−y² − (dxz + dyz)/2 − dz² is 0.00, with z along the axis of Vzz. These counts move charge from anions to cations, so they compare only between sites with like neighbours, and to about 0.03 electron. A positive imbalance makes Vzz more positive, but uneven p orbitals, which aren't counted, often outweigh it.", "The gradient at Pt is what is left of large parts that cancel.", "At Nb and V, a coarser mesh of k-points may change the gradient by up to a quarter, or by 0.04 × 10²¹ V/m² where it is small.", "Where the asymmetry is near 1, Vzz's sign and axis say little."]}, "run_times": {"this_property": ["r²SCAN single point with electric field gradients (8 atoms, 3,200 k-points, spin-polarised): 3.7 min on 16 vCPUs (Intel Xeon).", "r²SCAN single point with electric field gradients on a coarser k-mesh as a check (8 atoms, 1,458 k-points, spin-polarised): 2.6 min on 16 vCPUs (Intel Xeon).", "r²SCAN single point (8 atoms, 700 k-points, spin-polarised): 56 s on 16 vCPUs (Intel Xeon).", "Together these used 1.9 vCPU-hours."]}}